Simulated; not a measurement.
{"formula": "CsCdPdF6", "space_group": "Imma", "property": "band gap", "method": {"name": "HSE06, without phonons or spin–orbit coupling", "program": "dft", "known_error": "In our one test on a magnet of a 4d or 5d metal HSE06's gap was about 2 eV wider than the measured one, and in 44 magnetic insulators of 3d metals it missed by 0.7 eV on average."}, "notes": ["Whether the gap is direct is judged in the zone of the magnetic cell, which is twice as large as the crystal's primitive cell and folds its bands.", "The remaining notes are on the crystal's structure and ground state.", "r²SCAN can choose the wrong magnetic order, or give one to a crystal that really has none."], "values": {"band_gap_eV": 2.36, "gap_type": "direct", "least_direct_gap_eV": 2.36, "sizes_of_the_largest_moments_within_atomic_spheres_μB": {"Pd": 0.56}}, "structure": {"cell": {"a": 7.574, "b": 8.271, "c": 10.358}, "sites": [["Cs", "4e", 0, 0.25, 0.6452], ["Cd", "4c", 0.25, 0.25, 0.25], ["Pd", "4a", 0, 0, 0], ["F", "4e", 0, 0.25, 0.3494], ["F", "4e", 0, 0.25, 0.9642], ["F", "16j", 0.1839, 0.0263, 0.1313]], "relaxed_in": "r²SCAN", "starting_structure": "a calculated one from the Alexandria database"}, "ground_state": {"method": "r²SCAN", "program": "dft", "energy_above_hull_meV_per_atom": 43, "band_gap_eV": 0.66, "magnetic_order": "antiferromagnetic"}, "run_times": {"this_property": ["HSE06 single point with band energies (36 atoms, 18 k-points, bands at 6 k-points, spin-polarised): 76 s on 32 vCPUs (Intel Xeon)."]}}